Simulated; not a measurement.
{"formula": "CoIn3", "space_group": "P4_2/mnm", "property": "Bader charges", "method": {"name": "r²SCAN, with Bader's analysis of the density", "program": "our DFT code", "known_error": "In our tests on over 100 crystals, our DFT code's and VASP's mean charges of an element differed by 0.01 e in the median, and by about 0.3 e at most, in perchlorates, where our DFT code's match a calculation with all the electrons."}, "notes": ["A Bader charge is not an oxidation state: in a salt it's usually smaller, and in an alloy it also counts how the atoms share the space.", "Our own script averages the atoms' charges, and gives any maximum of the density on a bond between two like atoms of a non-metal or metalloid to those atoms.", "Electrons between the atoms, as in an electride, count as an atom's unless the density has a maximum there."], "caution": "The crystal's structure or ground state is in some doubt; see the notes after the results.", "structure": {"cell": {"a": 6.809, "c": 7.073}, "sites": [["Co", "4f", 0.1528, 0.1528, 0], ["In", "4c", 0, 0.5, 0], ["In", "8j", 0.3459, 0.3459, 0.258]], "relaxed_in": "r²SCAN", "starting_structure": "a measured one from the Crystallography Open Database"}, "values": {"mean_charges_e": {"Co": -0.47, "In": 0.16}, "mean_basin_volumes_Å3": {"Co": 14.5, "In": 22.5}}, "ground_state": {"method": "r²SCAN", "program": "our DFT code", "energy_above_hull_meV_per_atom": 0, "magnetic_order": "none"}, "notes_on_the_results": {"notes": ["The remaining notes are on the crystal's structure and ground state.", "Learned potentials relaxed some other structures of this formula and put them higher, and DFT didn't calculate them, so one may still be lower."]}, "run_times": {"this_property": ["Our DFT code, r²SCAN single point with Bader charges (16 atoms, 250 k-points): 91 s on 4 vCPUs (Intel Xeon)."]}}